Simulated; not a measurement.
{"formula": "CaPtSbO6", "space_group": "P-31c", "property": "orbital make-up of the electronic states", "method": {"name": "r²SCAN, with Löwdin's projections of the states", "program": "our DFT code", "known_error": "In our tests on 61 crystals, our DFT code and VASP agreed within 0.05 eV on a centre and 1 point on a share nine times in ten, but another choice of orbitals often changes a share by 10 to 60% of itself, and typically moves a centre by 0.1 eV, or by 0.3 for an early metal's d and 0.7 for a metal's p."}, "notes": ["Our DFT code projects the states on free atoms' orbitals, made orthogonal by Löwdin's method, and our own script averages over energy, so counts and shares are approximate.", "A shell's centre is the mean energy of the middle 80% of its filled states, over all its element's atoms, and its marks are the means around their 10% and 90% points. Its count includes its share of the bonds, so a formally empty shell has one too.", "What a shell has below the lowest energy that is counted, as in the 2s bands of N, O and F, is left out, so its count can be short.", "Energies are from the Fermi level, and states are counted down to −12 eV, or −17 for Sb 5s. A shell may have gaps between its marks, so its centre is a mean and needn't be a level. Weight in a distant band can pull a mark far out, and the centre too.", "Densities of states are of both spins, and are converged to about 5%, except beside narrow peaks and in dips. Those at the Fermi level are averaged over about 0.1 eV, so beside a steep edge they take in its tail.", "The rest of the states lies in shells that aren't named, such as most elements' outer s, or in no orbital, as between the atoms. Most metals' empty p shells aren't projected on, so their neighbours' counts and shares take in part of that weight.", "The empty d shell of Ca is projected on for the shares, and not for the counts.", "The d shell of Ca is wide enough to take in part of the neighbours' states, so its weight at the Fermi level can be too high.", "These states are calculated without spin–orbit coupling, which would split Pt 5d and Sb 5p.", "The remaining notes are on the crystal's structure and ground state.", "Without a U, r²SCAN can turn an insulating oxide or halide with moments into a metal.", "r²SCAN can give a metal moments that are too large, or that the real one lacks, and can choose the wrong order."], "caution": "The crystal's structure or ground state is in some doubt; see the notes after the results.", "values": {"filled_shells": {"Pt 5d": {"electrons_per_atom": 7.3, "centre_eV": -4.22, "lower_mark_eV": -6.5, "upper_mark_eV": -0.4}, "Sb 5s": {"electrons_per_atom": 0.7, "centre_eV": -8.02, "lower_mark_eV": -8.6, "upper_mark_eV": -3.9}, "Sb 5p": {"electrons_per_atom": 1.0, "centre_eV": -4.98, "lower_mark_eV": -6.6, "upper_mark_eV": -2.2}, "O 2p": {"electrons_per_atom": 5.0, "centre_eV": -3.04, "lower_mark_eV": -6.2, "upper_mark_eV": -0.9}}, "states_at_the_fermi_level_per_eV_per_atom": 0.49, "mean_states_per_eV_per_atom_in_ranges_from_the_fermi_level": {"−1.5 to 0 eV": 0.6, "−0.3 to 0 eV": 0.53, "0 to 0.3 eV": 0.37, "0 to 1.5 eV": 0.075}, "shares_at_the_fermi_level_percent": {"O 2p": 63, "Pt 5d": 33, "Ca 3d": 1, "Sb 5p": 1, "the rest": 2}, "states_at_the_fermi_level_per_eV_per_atom_of_its_element": {"Ca 3d": 0.038, "Pt 5d": 1.43, "Sb 5s": 0.016, "Sb 5p": 0.034, "O 2p": 0.46}}, "structure": {"cell": {"a": 5.244, "c": 9.932}, "sites": [["Ca", "2b", 0, 0, 0], ["Pt", "2c", "1/3", "2/3", 0.25], ["Sb", "2d", "2/3", "1/3", 0.25], ["O", "12i", 0.0025, 0.3634, 0.1423]], "relaxed_in": "r²SCAN", "starting_structure": "a calculated one from the Alexandria database"}, "ground_state": {"method": "r²SCAN", "program": "our DFT code", "energy_above_hull_meV_per_atom": 59, "magnetic_order": "ferromagnetic"}, "notes_on_the_results": {"notes": ["Within 1.5 eV of the Fermi level the density of states, per eV and atom and averaged over about 0.1 eV, is highest (1.02) at −1.45 eV. Within 1.5 eV of the Fermi level it is lowest (0.000) at the upper end of that range.", "The remaining notes are on the crystal's structure and ground state.", "The Pt ions lie on a symmetry axis and, by a rough count from the net moment, may have their d level partly filled. Uniform strains that split it led to no clearly lower state, but no run started from a Jahn–Teller distortion that alternates from ion to ion. So r²SCAN could have missed a gap that needs such a distortion, or an order of the orbitals or charges.", "Spin–orbit coupling takes the ground state's density of states at the Fermi level from 0.49 to 0.60 per eV per atom."]}, "run_times": {"this_property": ["Our DFT code, r²SCAN single point with density of states, 2 runs (18 atoms, 256 k-points, 1,575-point k-mesh for the density of states, spin-polarised): 48 to 79 s each on 16 vCPUs (AMD EPYC).", "Of these, the runs added for the analysis of the shells (methods run: r²SCAN) used 21 vCPU-minutes.", "Of these, the runs added for the analysis of the Fermi level (methods run: r²SCAN) used 13 vCPU-minutes.", "A calculation may also rest on runs that weren't added for it."]}}